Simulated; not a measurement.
{"material": "Ge/Si₀.₄₃₇₅Ge₀.₅₆₂₅ on Si₀.₂₅Ge₀.₇₅(001)", "family": "junctions of silicon, germanium and tin", "design": {"substrate": "Si0.25Ge0.75", "face": "001", "first": "Ge", "second": "Si0.4375Ge0.5625"}, "junction": "Ge/Si₀.₄₃₇₅Ge₀.₅₆₂₅ on Si₀.₂₅Ge₀.₇₅(001)", "substrate": "Si0.25Ge0.75", "face": "001", "method": "VASP. Each layer is strained to the substrate's lattice and relaxed in r²SCAN+rVV10. Its band edges are HSE06's, plus the shift that spin–orbit coupling gives the valence edge in r²SCAN. A superlattice of the two, relaxed in r²SCAN, lines them up. An alloy's conduction edge is the centre of its lowest unfolded valley. Its valence edge comes from the centre of its cell's three top levels, split again by the standard three-band formula, with its parents' calculated splitting under this strain and the cell's own strength of spin–orbit coupling.", "check_against_measurements": {"summary": "Against 19 measured junctions on (001), the barrier for holes missed by 0.10 eV on average, which passed narrowly. Most were measured by only one laboratory each, 17 have pure silicon as one side, and only three differ in tin, by up to 10%. The four barriers for electrons all join silicon to alloys with at most 35% germanium, so those in germanium-rich or tin alloys are unchecked, as are junctions of germanium with its tin alloys, the (110) face and the gaps.", "properties": {"barrier for holes": {"bar": "met", "least_change_taken_as_resolved": "0.2 eV"}, "barrier for electrons": {"bar": "missed, with only four measured junctions against the six needed, though those were 0.05 eV off on average", "least_change_taken_as_resolved": "0.2 eV"}}}, "limits": "The atoms are at rest and the interfaces abrupt. Each layer is taken as coherent and uniform, whether or not it could be grown so. This method's gaps are mostly too small, by up to about 0.3 eV in cubic III–V compounds, 0.5 in cubic II–VI ones and 0.9 in ZnO, so it can close a narrow gap that is really open. Against the centre of the top levels in cells of 256 atoms, in r²SCAN without spin–orbit coupling, an alloy's valence edge was mostly within 0.04 eV, but up to 0.12 too low in alloys of very unlike anions, whose highest, partly localised level lay up to 0.18 above it. The small cell also mixes the valleys, so the conduction edge can lie 0.3 eV above the cell's lowest level, and is then uncertain by about 0.1.", "definition": "A barrier is the step in energy that a carrier meets in passing from the first layer into the second, as the mean of the superlattice's two interfaces. For electrons it is the second layer's conduction edge less the first's, and for holes the first layer's valence edge less the second's.", "barriers_eV": {"HSE06": {"electrons": -0.228, "holes": 0.321}, "HSE06 with spin–orbit coupling": {"electrons": -0.228, "holes": 0.378}}, "alignment_as_calculated": "of type II, with electrons in the second layer and holes in the first, whose edges lie 0.48 eV apart", "first_layer": {"material": "Ge", "cell": "four atoms", "unstrained_a_by_Vegards_law_A": 5.65, "mean_strain_in_plane_percent": -0.96, "strain_along_growth_axis_percent": 0.76, "mean_tensile_stress_in_plane_GPa": -1.5, "mean_bond_lengths_A": {"Ge–Ge": 2.437}, "band_gap_eV": {"HSE06": 0.8, "HSE06 with spin–orbit coupling": 0.704}, "HSE06_valleys_above_conduction_edge_eV": {"L": [0.0, 0.0, 0.0, 0.0], "Δ": [0.13, 0.13, 0.3], "Γ": [0.17], "X": [0.34, 0.34, 0.48]}, "r2SCAN_splitting_of_top_two_valence_bands_eV": 0.078, "structure_before_relaxing": {"cell_A": [[3.957, 0.0, 0.0], [0.0, 3.957, 0.0], [0.0, 0.0, 5.701]], "symbols": ["Ge", "Ge", "Ge", "Ge"], "positions_A": [[0.0, 0.0, 0.713], [1.978, 0.0, 2.138], [1.978, 1.978, 3.563], [0.0, 1.978, 4.989]]}, "structure_after_relaxing": {"cell_A": [[3.957, 0.0, 0.0], [0.0, 3.957, 0.0], [0.0, 0.0, 5.693]], "symbols": ["Ge", "Ge", "Ge", "Ge"], "positions_A": [[0.0, -0.0, 0.712], [1.978, 0.0, 2.135], [1.978, 1.978, 3.558], [-0.0, 1.978, 4.981]]}}, "second_layer": {"material": "Si0.4375Ge0.5625", "cell": "one special quasirandom structure of 32 atoms", "unstrained_a_by_Vegards_law_A": 5.555, "mean_strain_in_plane_percent": 0.74, "strain_along_growth_axis_percent": -0.79, "mean_tensile_stress_in_plane_GPa": 1.4, "mean_bond_lengths_A": {"Ge–Ge": 2.447, "Si–Ge": 2.406, "Si–Si": 2.367}, "band_gap_eV": {"HSE06": 0.894, "HSE06 with spin–orbit coupling": 0.855}, "HSE06_valleys_above_conduction_edge_eV": {"Δ": [0.17, 0.16, 0.0], "X": [0.29, 0.29, 0.13], "L": [0.39, 0.41, 0.41, 0.39], "Γ": [1.25]}, "splitting_of_top_two_valence_bands_from_its_parents_under_this_strain_eV": 0.073, "small_cells_own_highest_level_above_the_valence_edge_eV": -0.004, "structure_before_relaxing": {"cell_A": [[7.914, 0.0, 0.0], [0.0, 7.914, 0.0], [0.0, 0.0, 11.033]], "symbols": ["Si", "Ge", "Ge", "Si", "Si", "Si", "Ge", "Si", "Ge", "Ge", "Si", "Si", "Ge", "Ge", "Si", "Ge", "Ge", "Si", "Ge", "Si", "Ge", "Si", "Ge", "Ge", "Ge", "Ge", "Si", "Ge", "Ge", "Si", "Si", "Ge"], "positions_A": [[0.0, 0.0, 0.69], [1.978, 0.0, 2.069], [1.978, 1.978, 3.448], [0.0, 1.978, 4.827], [0.0, 0.0, 6.206], [1.978, 0.0, 7.586], [1.978, 1.978, 8.965], [0.0, 1.978, 10.344], [0.0, 3.957, 0.69], [1.978, 3.957, 2.069], [1.978, 5.935, 3.448], [0.0, 5.935, 4.827], [0.0, 3.957, 6.206], [1.978, 3.957, 7.586], [1.978, 5.935, 8.965], [0.0, 5.935, 10.344], [3.957, 0.0, 0.69], [5.935, 0.0, 2.069], [5.935, 1.978, 3.448], [3.957, 1.978, 4.827], [3.957, 0.0, 6.206], [5.935, 0.0, 7.586], [5.935, 1.978, 8.965], [3.957, 1.978, 10.344], [3.957, 3.957, 0.69], [5.935, 3.957, 2.069], [5.935, 5.935, 3.448], [3.957, 5.935, 4.827], [3.957, 3.957, 6.206], [5.935, 3.957, 7.586], [5.935, 5.935, 8.965], [3.957, 5.935, 10.344]]}, "structure_after_relaxing": {"cell_A": [[7.914, 0.0, 0.0], [0.0, 7.914, 0.0], [0.0, 0.0, 11.022]], "symbols": ["Si", "Ge", "Ge", "Si", "Si", "Si", "Ge", "Si", "Ge", "Ge", "Si", "Si", "Ge", "Ge", "Si", "Ge", "Ge", "Si", "Ge", "Si", "Ge", "Si", "Ge", "Ge", "Ge", "Ge", "Si", "Ge", "Ge", "Si", "Si", "Ge"], "positions_A": [[-0.029, 0.013, 0.689], [1.944, -0.023, 2.072], [1.971, 1.969, 3.502], [-0.008, 1.947, 4.866], [-0.001, -0.014, 6.2], [1.946, -0.022, 7.561], [1.94, 1.939, 8.959], [-0.009, 1.945, 10.356], [-0.0, 3.941, 0.661], [1.965, 3.98, 2.101], [1.942, 5.945, 3.469], [-0.007, 5.969, 4.811], [-0.031, 3.972, 6.171], [1.965, 3.979, 7.589], [1.968, 5.973, 8.928], [-0.009, 5.97, 10.3], [3.988, -0.017, 0.717], [5.97, -0.022, 2.071], [5.944, 1.94, 3.472], [3.966, 1.965, 4.841], [3.957, 0.015, 6.229], [5.967, -0.023, 7.56], [5.975, 1.97, 8.929], [3.966, 1.966, 10.329], [3.957, 3.975, 0.688], [5.949, 3.98, 2.099], [5.974, 5.973, 3.442], [3.965, 5.949, 4.783], [3.987, 3.942, 6.2], [5.949, 3.978, 7.586], [5.945, 5.943, 8.9], [3.964, 5.95, 10.268]]}}, "superlattice_before_relaxing": {"cell_A": [[7.914, 0.0, 0.0], [0.0, 7.914, 0.0], [0.0, 0.0, 33.611]], "symbols": ["Ge", "Ge", "Ge", "Ge", "Ge", "Ge", "Ge", "Ge", "Ge", "Ge", "Ge", "Ge", "Ge", "Ge", "Ge", "Ge", "Ge", "Ge", "Ge", "Ge", "Ge", "Ge", "Ge", "Ge", "Ge", "Ge", "Ge", "Ge", "Ge", "Ge", "Ge", "Ge", "Ge", "Ge", "Ge", "Ge", "Ge", "Ge", "Ge", "Ge", "Ge", "Ge", "Ge", "Ge", "Ge", "Ge", "Ge", "Ge", "Si", "Ge", "Ge", "Si", "Si", "Si", "Ge", "Si", "Ge", "Ge", "Si", "Si", "Ge", "Ge", "Si", "Ge", "Ge", "Si", "Ge", "Si", "Ge", "Si", "Ge", "Ge", "Ge", "Ge", "Si", "Ge", "Ge", "Si", "Si", "Ge", "Si", "Ge", "Ge", "Si", "Ge", "Ge", "Si", "Si", "Ge", "Si", "Ge", "Si", "Ge", "Ge", "Si", "Ge"], "positions_A": [[0.0, 0.0, 0.712], [1.978, 0.0, 2.135], [1.978, 1.978, 3.558], [0.0, 1.978, 4.981], [0.0, 0.0, 6.404], [1.978, 0.0, 7.828], [1.978, 1.978, 9.251], [0.0, 1.978, 10.674], [0.0, 0.0, 12.097], [1.978, 0.0, 13.52], [1.978, 1.978, 14.944], [0.0, 1.978, 16.367], [0.0, 3.957, 0.712], [1.978, 3.957, 2.135], [1.978, 5.935, 3.558], [0.0, 5.935, 4.981], [0.0, 3.957, 6.404], [1.978, 3.957, 7.828], [1.978, 5.935, 9.251], [0.0, 5.935, 10.674], [0.0, 3.957, 12.097], [1.978, 3.957, 13.52], [1.978, 5.935, 14.944], [0.0, 5.935, 16.367], [3.957, 0.0, 0.712], [5.935, 0.0, 2.135], [5.935, 1.978, 3.558], [3.957, 1.978, 4.981], [3.957, 0.0, 6.404], [5.935, 0.0, 7.828], [5.935, 1.978, 9.251], [3.957, 1.978, 10.674], [3.957, 0.0, 12.097], [5.935, 0.0, 13.52], [5.935, 1.978, 14.944], [3.957, 1.978, 16.367], [3.957, 3.957, 0.712], [5.935, 3.957, 2.135], [5.935, 5.935, 3.558], [3.957, 5.935, 4.981], [3.957, 3.957, 6.404], [5.935, 3.957, 7.828], [5.935, 5.935, 9.251], [3.957, 5.935, 10.674], [3.957, 3.957, 12.097], [5.935, 3.957, 13.52], [5.935, 5.935, 14.944], [3.957, 5.935, 16.367], [7.885, 0.013, 17.768], [1.944, 7.891, 19.15], [1.971, 1.969, 20.581], [7.906, 1.947, 21.945], [7.913, 7.9, 23.278], [1.946, 7.892, 24.64], [1.94, 1.939, 26.037], [7.905, 1.945, 27.434], [7.914, 3.941, 17.739], [1.965, 3.98, 19.179], [1.942, 5.945, 20.548], [7.907, 5.969, 21.89], [7.883, 3.972, 23.25], [1.965, 3.979, 24.667], [1.968, 5.973, 26.007], [7.905, 5.97, 27.378], [3.988, 7.897, 17.796], [5.97, 7.892, 19.15], [5.944, 1.94, 20.55], [3.966, 1.965, 21.919], [3.957, 0.015, 23.307], [5.967, 7.891, 24.639], [5.975, 1.97, 26.007], [3.966, 1.966, 27.408], [3.957, 3.975, 17.767], [5.949, 3.98, 19.178], [5.974, 5.973, 20.521], [3.965, 5.949, 21.861], [3.987, 3.942, 23.278], [5.949, 3.978, 24.664], [5.945, 5.943, 25.979], [3.964, 5.95, 27.347], [7.885, 0.013, 28.789], [1.944, 7.891, 30.172], [1.971, 1.969, 31.603], [7.906, 1.947, 32.967], [7.914, 3.941, 28.761], [1.965, 3.98, 30.201], [1.942, 5.945, 31.57], [7.907, 5.969, 32.912], [3.988, 7.897, 28.818], [5.97, 7.892, 30.172], [5.944, 1.94, 31.572], [3.966, 1.965, 32.941], [3.957, 3.975, 28.789], [5.949, 3.98, 30.199], [5.974, 5.973, 31.543], [3.965, 5.949, 32.883]]}, "superlattice_after_relaxing": {"cell_A": [[7.914, 0.0, 0.0], [0.0, 7.914, 0.0], [0.0, 0.0, 33.611]], "symbols": ["Ge", "Ge", "Ge", "Ge", "Ge", "Ge", "Ge", "Ge", "Ge", "Ge", "Ge", "Ge", "Ge", "Ge", "Ge", "Ge", "Ge", "Ge", "Ge", "Ge", "Ge", "Ge", "Ge", "Ge", "Ge", "Ge", "Ge", "Ge", "Ge", "Ge", "Ge", "Ge", "Ge", "Ge", "Ge", "Ge", "Ge", "Ge", "Ge", "Ge", "Ge", "Ge", "Ge", "Ge", "Ge", "Ge", "Ge", "Ge", "Si", "Ge", "Ge", "Si", "Si", "Si", "Ge", "Si", "Ge", "Ge", "Si", "Si", "Ge", "Ge", "Si", "Ge", "Ge", "Si", "Ge", "Si", "Ge", "Si", "Ge", "Ge", "Ge", "Ge", "Si", "Ge", "Ge", "Si", "Si", "Ge", "Si", "Ge", "Ge", "Si", "Ge", "Ge", "Si", "Si", "Ge", "Si", "Ge", "Si", "Ge", "Ge", "Si", "Ge"], "positions_A": [[0.0, -0.006, 0.695], [1.974, -0.001, 2.131], [1.974, 1.983, 3.545], [0.001, 1.98, 4.976], [0.001, -0.001, 6.398], [1.979, -0.001, 7.822], [1.979, 1.979, 9.245], [0.0, 1.978, 10.668], [-0.001, 0.001, 12.091], [1.979, 0.001, 13.512], [1.976, 1.966, 14.952], [-0.005, 1.944, 16.378], [-0.006, 3.966, 0.685], [1.977, 3.96, 2.114], [1.979, 5.932, 3.547], [0.001, 5.933, 4.973], [0.0, 3.957, 6.4], [1.979, 3.956, 7.821], [1.979, 5.933, 9.246], [0.0, 5.933, 10.67], [0.002, 3.954, 12.095], [1.972, 3.954, 13.533], [1.973, 5.945, 14.944], [-0.005, 5.967, 16.373], [3.957, 0.02, 0.716], [5.94, -0.001, 2.131], [5.94, 1.98, 3.549], [3.956, 1.979, 4.967], [3.956, 0.001, 6.395], [5.934, -0.001, 7.822], [5.934, 1.979, 9.246], [3.956, 1.981, 10.671], [3.956, -0.0, 12.089], [5.933, 0.001, 13.511], [5.936, 1.973, 14.943], [3.96, 1.974, 16.371], [3.964, 3.942, 0.693], [5.938, 3.96, 2.125], [5.935, 5.935, 3.552], [3.956, 5.934, 4.973], [3.957, 3.955, 6.396], [5.934, 3.956, 7.821], [5.934, 5.933, 9.247], [3.956, 5.93, 10.673], [3.954, 3.954, 12.105], [5.941, 3.953, 13.521], [5.94, 5.938, 14.934], [3.96, 5.938, 16.352], [7.89, -0.003, 17.78], [1.947, 7.892, 19.16], [1.97, 1.967, 20.593], [7.906, 1.945, 21.955], [7.913, 7.899, 23.285], [1.944, 7.892, 24.645], [1.939, 1.938, 26.043], [7.904, 1.944, 27.439], [7.913, 3.957, 17.76], [1.966, 3.978, 19.195], [1.946, 5.946, 20.558], [7.907, 5.972, 21.894], [7.883, 3.974, 23.255], [1.965, 3.98, 24.672], [1.968, 5.975, 26.01], [7.904, 5.971, 27.38], [3.983, 7.904, 17.79], [5.967, 7.894, 19.15], [5.946, 1.936, 20.561], [3.967, 1.965, 21.928], [3.957, 0.016, 23.316], [5.969, 7.892, 24.643], [5.975, 1.969, 26.011], [3.966, 1.964, 27.412], [3.957, 3.965, 17.782], [5.947, 3.978, 19.193], [5.97, 5.976, 20.527], [3.966, 5.951, 21.873], [3.989, 3.942, 23.285], [5.949, 3.979, 24.669], [5.945, 5.944, 25.981], [3.965, 5.954, 27.347], [7.882, 0.013, 28.795], [1.942, 7.89, 30.176], [1.974, 1.974, 31.597], [7.91, 1.977, 32.954], [7.913, 3.942, 28.764], [1.969, 3.984, 30.197], [1.943, 5.943, 31.572], [7.911, 5.941, 32.915], [3.991, 7.896, 28.827], [5.972, 7.891, 30.187], [5.941, 1.95, 31.576], [3.962, 1.97, 32.945], [3.957, 3.978, 28.783], [5.944, 3.984, 30.196], [5.974, 5.965, 31.553], [3.962, 5.949, 32.893]]}, "run_times": ["r²SCAN+rVV10 relaxation of a strained layer in VASP, 2 runs (4 to 32 atoms): 183 to 1,179 s each on 16 vCPUs (AMD EPYC, Intel Xeon).", "r²SCAN and HSE06 levels of a strained layer in VASP, 2 runs (4 to 32 atoms): 183 to 2,235 s each on 16 vCPUs (AMD EPYC, Intel Xeon).", "r²SCAN levels of a strained layer, without and with spin–orbit coupling, in VASP, 2 runs (4 to 32 atoms): 90 to 558 s each on 16 vCPUs (AMD EPYC, Intel Xeon).", "r²SCAN relaxation of the superlattice in VASP (96 atoms): 1,050 s on 60 vCPUs (AMD EPYC)."]}